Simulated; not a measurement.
{"subject": "Segregation of Zr in place of Cu to the Σ5 (310)[001] symmetric tilt boundary of CuAl2 (θ phase)", "series": ["Guests in place of Cu at the Σ5 (310)[001] symmetric tilt boundary of CuAl2 (θ phase), in which the guest changes", "Zr in place of Cu at the grain boundaries of CuAl2 (θ phase), in which the boundary changes"], "method": "Plane-wave PAW r²SCAN, at a cutoff of 450 eV, with no spin–orbit coupling, zero-point energy or entropy. The periodic cell has 168 sites and one guest for every 0.91 nm² of the boundary, 9.6 Å from its images. Its size is fixed, and its second boundary, whose atoms are held, is 13.4 Å away. The learned potential PET-MAD proposed forms at the boundary from 24 starts. r²SCAN relaxed 3 of those forms, mostly the likeliest to be lowest. The perfect crystal, in a cell of 96 sites, was searched likewise. Throughout, the perfect crystal included, the guest replaces one Cu atom. It may prefer another sort of site, which isn't compared here. A guest beside a vacancy wasn't tried, and a large one may lie lower there. Relaxations ran to 0.015 eV/Å, looser than the program's default, on 4 k-points with a Gaussian smearing of 0.25 eV. Each energy is a single point on 23 k-points, at a smearing of 0.15 eV, with a search for lower electronic states, extrapolated to no smearing. In those the program solves a few k-points and interpolates to the rest, which isn't its default, and the search's trials take a coarser mesh. The other cells' meshes are about as dense. The other methods are such single points on r²SCAN's lowest structures, scaled to their own volume of CuAl2: PBEsol (360 eV, lengths × 1.0011) and RPBE (360 eV, lengths × 1.0199). Neighbours are an element's atoms up to 1.25 times as far as its nearest. A Bader charge is left out where the program warned that the basins are ill-defined. A segregation energy is a form's energy less that of the guest's lowest form in the perfect crystal, so a negative one means that the boundary binds it. Whether the guest would dissolve or precipitate isn't tested.", "known_errors": "In our tests on 6 cases in conducting compounds, twice the area moved the lowest segregation energy by 0.03 eV on average (3% of the mean size, and at most 0.05 eV), and the change in the work of separation by 0.02 eV on average (2% of the mean size, and at most 0.03 eV). Harder searches on other potentials found a form over 0.05 eV lower, in the bulk or at the boundary, in 1 of 20 random cases, and on the faces in 1 of 20. The wider cells were of NiAl, RuAl and TiN, the searches were in those, ZrN and TaN, and neither had a silicide or an antisite.", "lab_check": "Too few measurements could be compared to pass or fail our segregation energies in conducting compounds. Against the only one, a loosely measured free energy in NiAl, r²SCAN bound the guest too strongly, by 438% of the measured size.", "clean_boundary": {"method": "r²SCAN", "crystal": "θ phase", "sigma": 5, "disorientation_deg": 36.87, "energy_J_m2": 0.273, "excess_volume_A": 0.07, "work_of_separation_J_m2": 2.49, "roomiest_hole_radius_A": 1.96, "roomiest_hole_radius_in_the_bulk_A": 1.85, "repeat_in_coincidence_cells": 1, "found_by": "A search of 829 trials on interatomic potentials, ranked by the learned PET-MAD, varied the grains' slide, the boundary's number of atoms and its repeat, at the crystal's composition. r²SCAN relaxed the lowest candidates, and this is the lowest of those that ended soundly, or the simplest that ties with it."}, "doubts": ["Some of these results are doubtful; see the notes after them."], "in_the_perfect_crystal": [{"form": "in place of Cu", "r²SCAN": {"site_without_the_guest": {"neighbours": "2 Cu at a mean 2.40 Å and 8 Al at a mean 2.56 Å", "Voronoi_volume_A3": 12.1}, "guest_off_that_site_A": 0.78, "guest_to_neighbours_A": {"Cu": [2.58, 2.58], "Al": [2.65, 2.65, 2.7, 2.7, 2.88, 2.88, 3.09, 3.09]}, "guest_Voronoi_volume_A3": 16.1, "largest_move_of_the_host_A": 0.73}}], "at_the_boundary": [{"form": "in place of Cu, 1.2 Å from the plane", "such_places_per_nm2": 8.78, "note": "The guest has parted from the site that it emptied or the atom that it pushed out, so this is two defects.", "r²SCAN": {"site_without_the_guest": {"neighbours": "2 Cu at a mean 2.40 Å and 8 Al at a mean 2.57 Å", "Voronoi_volume_A3": 12.3}, "guest_off_that_site_A": 3.34, "guest_to_neighbours_A": {"Al": [2.63, 2.75, 2.83, 2.87, 2.89, 2.9, 2.91, 3.0, 3.03, 3.12], "Cu": [2.99, 3.03, 3.18, 3.2, 3.24]}, "guest_Voronoi_volume_A3": 17.0, "largest_move_of_the_host_A": 1.98, "segregation_energy_eV": -1.57}}, {"form": "in place of Cu, 1.4 Å from the plane", "such_places_per_nm2": 8.78, "r²SCAN": {"site_without_the_guest": {"neighbours": "2 Cu at a mean 2.40 Å and 8 Al at a mean 2.57 Å", "Voronoi_volume_A3": 12.3}, "guest_off_that_site_A": 0.93, "guest_to_neighbours_A": {"Al": [2.74, 2.78, 2.88, 2.9, 2.92, 3.05, 3.08, 3.12, 3.13, 3.19], "Cu": [2.78, 2.95]}, "guest_Voronoi_volume_A3": 18.5, "largest_move_of_the_host_A": 2.27, "guest_Bader_charge_e": 1.07, "segregation_energy_eV": -1.41}}, {"form": "in place of Cu, on the plane", "such_places_per_nm2": 4.39, "r²SCAN": {"site_without_the_guest": {"neighbours": "2 Cu at a mean 2.40 Å and 8 Al at a mean 2.57 Å", "Voronoi_volume_A3": 12.3}, "guest_off_that_site_A": 0.74, "guest_to_neighbours_A": {"Cu": [2.56, 2.73], "Al": [2.7, 2.8, 2.82, 2.83, 2.84, 2.96, 3.0, 3.0, 3.05]}, "guest_Voronoi_volume_A3": 17.1, "largest_move_of_the_host_A": 0.88, "segregation_energy_eV": -0.51}}], "lowest_form": {"segregation_energy_eV": {"r²SCAN": -1.41, "PBEsol": -1.13, "RPBE": -1.08}, "agreement": "The methods agree on the sign. In r²SCAN, PBEsol and RPBE the boundary binds the guest. They span 0.33 eV, or 23% of the largest."}, "cohesion": {"method": "The cell is parted at a cut whose work is within 3% of the least that was found for the clean boundary, by 13 Å of vacuum, with a dipole correction, and relaxed. The change in the work of separation is the guest's energy on the faces less that in its lowest form at the boundary (Rice and Wang's measure), so a positive one strengthens it and a negative one embrittles it. This is ideal brittle parting, with no plasticity, and it matters only as far as the guest gathers there. r²SCAN relaxed 4 of the potential's forms on the faces.", "lab_check": "Too few measurements could be compared to pass or fail our changes to cohesion in conducting compounds. r²SCAN had the right sign for 0 of 2 guests that mechanical tests find to strengthen NiAl's boundaries, or for 2 of 2 with the guest left where the cut finds it. No other compound was checked.", "doubts": ["Some of these results are doubtful; see the notes after them."], "with_the_guest_in_its_lowest_form_on_or_just_under_either_face": {"form": "in place of Cu, 0.2 Å beyond the outermost plane of a face that ends in Al and Cu", "r²SCAN": {"site_without_the_guest": {"neighbours": "2 Cu at a mean 2.40 Å and 5 Al at a mean 2.50 Å"}, "guest_off_that_site_A": 0.82, "guest_to_neighbours_A": {"Cu": [2.66, 2.73], "Al": [2.72, 2.83, 2.96, 3.02, 3.04, 3.11, 3.17]}, "largest_move_of_the_host_A": 1.83, "guest_Bader_charge_e": 1.16, "change_in_work_function_eV": -0.19, "segregation_energy_eV": -1.64}, "change_in_work_of_separation_eV_per_guest": {"r²SCAN": -0.23, "PBEsol": -0.3, "RPBE": 0.01}, "at_this_coverage": {"r²SCAN": {"J_m2": -0.04, "percent_of_the_clean_work": -1.6}}, "agreement": "In r²SCAN and PBEsol it lowers the work of this parting, which may not be the easiest. In RPBE the value is within 0.05 eV of zero. They span 0.31 eV, or 103% of the largest."}, "with_the_guest_left_where_that_cut_finds_it": "the same form", "notes_on_the_results": {"doubts": ["A form on the faces that relaxed about 0.4 eV lower isn't counted, since in it the host slid or rebuilt.", "A form that counts on the faces moves three or more of the host's atoms by over 0.6 Å in this narrow cell, so its energy may depend on the coverage. "]}}, "structure": {"about": "The lowest form at the boundary, relaxed in r²SCAN, in Å, from the guest outwards. The boundary is normal to z.", "cell": [[9.599, 0.0, 0.0], [-2.4, 9.489, 0.0], [0.0, 0.0, 26.702]], "atoms": "Zr 0.00 0.00 0.00; Al 0.79 1.18 -2.34; Al 0.51 1.32 2.39; Cu 1.05 -2.57 -0.18; Al -2.11 -1.30 1.47; Al -2.19 1.88 -0.28; Al 2.55 -0.80 1.18; Cu -2.87 -0.40 -0.57; Al 0.72 -1.76 -2.38; Al -1.54 -2.53 -0.85; Al 0.35 -2.28 2.10; Al -1.60 -0.08 -2.69; Al 2.74 1.60 -0.23; Cu -0.82 3.10 1.43; Al 0.48 3.38 -0.84; Cu -0.82 -0.47 3.41; Cu 1.61 -0.52 3.50; Cu 1.59 3.29 1.44; Al 3.13 -0.15 -2.76; Al -2.16 1.70 3.14; Al 3.29 -2.55 -0.95; Cu 4.31 -0.41 -0.51; Al -1.75 3.08 -2.74; Cu -0.53 1.56 -4.39; Al -4.39 0.88 1.48; Al 3.00 1.76 3.20; Al -2.04 -4.05 1.42; Cu -3.26 -0.52 3.43; Al -4.15 1.16 -2.12; Cu -3.27 3.21 1.50; Al 0.65 -0.66 -4.75; Cu -0.55 -4.22 -2.40; Al -4.01 -1.92 -2.19; Al -1.72 -2.54 -3.92; Al 2.62 -4.03 1.30; Al 3.08 2.97 -2.63; Al -2.02 4.63 -0.15; Cu 1.92 1.52 -4.43; Al -1.99 -2.71 3.80; Cu 1.85 -4.18 -2.26; Al 0.45 1.13 5.04; Al 0.44 3.61 3.74; Cu 3.99 -0.52 3.33; Cu 3.95 3.22 1.42; Al 2.82 -2.74 3.64; Cu -2.91 1.50 -4.31; Al 0.42 -2.07 5.08; Al 0.68 3.75 -4.02; Al 4.93 -2.11 1.51; Cu -2.94 -4.21 -2.29; Al 3.08 -2.62 -3.93; Al 0.39 -4.74 3.08; Al -4.40 3.52 -0.81; Al -1.99 -0.23 5.66; Al 0.66 -3.93 -4.59; Al -4.13 -0.75 -4.56; Al -1.78 -0.07 -5.95; Cu 4.29 1.51 -4.34; Al 2.86 -0.23 5.67; Cu 4.27 -4.30 -2.37; Al -1.98 2.95 5.56; Cu -0.56 -2.34 -6.20; Al 3.10 -0.09 -5.96; Al -4.38 1.11 4.98; Al -4.43 3.55 3.74; Cu 1.84 -2.34 -6.18; Al 0.64 1.78 -6.61; Cu -0.78 -4.31 5.30; Al 5.20 -4.52 -0.06; Al -4.15 3.75 -4.04; Al -1.77 3.16 -5.89; Al 2.85 2.98 5.58; Cu 1.62 -4.31 5.28; Cu -2.96 -2.32 -6.16; Al 3.06 3.16 -5.90; Cu -0.75 1.42 7.19; Al 5.19 -4.50 2.97; Cu -3.19 -4.28 5.28; Al 5.17 -2.03 5.05; Al 0.48 -0.81 7.45; Cu 1.66 1.44 7.20; Al -1.94 -2.66 6.84; Al 0.60 -0.69 -7.72; Cu 4.25 -2.35 -6.16; Al 0.44 3.66 6.93; Al 2.86 -2.67 6.83; Cu 4.03 -4.29 5.25; Al -4.15 1.77 -6.56; Cu -3.15 1.43 7.21; Al -1.78 -4.57 -6.46; Al 5.49 -3.96 -4.59; Cu 4.06 1.42 7.19; Al 3.03 -4.57 -6.46; Al 0.46 -4.04 7.53; Al -1.82 1.14 -8.32; Al -4.33 -0.82 7.45; Al 0.63 -3.86 -7.84; Al -4.19 -0.68 -7.70; Al -1.80 -2.06 -8.40; Cu -0.60 3.40 -8.14; Al 2.99 1.14 -8.33; Al -4.36 3.65 6.93; Al -1.93 -0.14 8.80; Cu 1.81 3.41 -8.15; Al 3.01 -2.06 -8.39; Al 2.88 -0.15 8.80; Cu -2.99 3.40 -8.14; Cu -0.70 -2.37 9.06; Al -1.91 3.06 8.75; Cu 1.69 -2.39 9.06; Al 0.49 1.72 9.42; Al 2.89 3.07 8.75; Al 0.59 1.77 -9.65; Cu -3.10 -2.39 9.07; Cu -0.66 -0.44 -9.93; Al 5.25 -4.02 7.52; Cu 1.80 -0.44 -9.93; Cu 4.10 -2.37 9.07; Al 5.43 -3.86 -7.83; Cu -5.39 3.39 -8.14; Cu -3.00 -0.44 -9.93; Al -4.31 1.72 9.43; Al -1.88 -4.62 9.33; Al 0.53 -0.71 10.58; Al 0.57 -2.63 -10.28; Al -4.21 1.77 -9.65; Cu 4.14 -0.44 -9.93; Al -1.82 -4.44 -9.68; Al 2.92 -4.61 9.33; Al 2.98 -4.43 -9.68; Al -1.83 3.62 -10.41; Al -1.85 1.11 11.17; Al 2.97 3.62 -10.41; Al 0.51 -3.90 10.72; Al -4.27 -0.71 10.58; Cu -0.67 3.37 11.00; Al 2.95 1.11 11.17; Al -1.87 -2.08 11.28; Cu 1.74 3.35 11.00; Al 2.93 -2.08 11.28; Al 5.37 -2.63 -10.28; Cu -3.06 3.36 11.00; Al 0.57 0.04 -11.92; Al -1.83 1.20 -11.92; Al -1.83 -1.79 -11.92; Al 0.57 3.11 -11.92; Al 2.97 1.20 -11.92; Al 2.97 -1.79 -11.92; Al 5.31 -3.90 10.72; Cu -0.63 -4.13 -11.92; Al -4.23 0.04 -11.92; Al 0.55 1.75 12.52; Cu 1.77 -4.13 -11.92; Cu -5.47 3.37 11.01; Cu -0.66 -0.44 12.80; Cu 1.80 -0.44 12.80; Cu -3.03 -4.13 -11.92; Al -4.23 3.11 -11.92; Cu -3.00 -0.44 12.80; Cu 4.16 -4.13 -11.92; Al -4.25 1.75 12.52; Al 0.57 -2.63 13.14; Al -1.84 -4.47 12.54; Cu 4.14 -0.44 12.80; Al 2.96 -4.47 12.54; Al -1.83 3.62 13.27; Al 2.97 3.62 13.27; Al 5.37 -2.63 13.14"}, "notes_on_the_results": {"doubts": ["A form at the boundary that relaxed about 0.2 eV lower isn't counted, since in it the guest and another defect lie apart.", "A form that counts at the boundary moves three or more of the host's atoms by over 0.6 Å in this narrow cell, so its energy may depend on the coverage. "]}, "run_times": ["relaxations with the learned potential PET-MAD, which propose the guest's sites, 3 runs (96 to 168 atoms): 159 to 269 s each on 16 vCPUs (AMD EPYC, Intel Xeon).", "r²SCAN relaxation, 23 runs (96 to 168 atoms): 84 to 1,591 s each on 8 vCPUs (AMD EPYC, AMD EPYC 9755, Intel Xeon).", "r²SCAN single point, with a search for lower electronic states, in the DFT code, 2 runs (96 atoms): 300 to 375 s each on 8 vCPUs (AMD EPYC).", "PBEsol stresses of the perfect crystal, for its lattice, in the DFT code (6 atoms): 51 s on 16 vCPUs (AMD EPYC).", "PBEsol single point, with a search for lower electronic states, in the DFT code, 2 runs (96 atoms): 158 to 276 s each on 8 vCPUs (AMD EPYC, Intel Xeon).", "RPBE stresses of the perfect crystal, for its lattice, in the DFT code (6 atoms): 49 s on 16 vCPUs (AMD EPYC).", "RPBE single point, with a search for lower electronic states, in the DFT code, 2 runs (96 atoms): 129 to 138 s each on 8 vCPUs (AMD EPYC).", "r²SCAN single point, with a search for lower electronic states, in the DFT code, 7 runs (168 atoms): 532 to 1,448 s each on 16 vCPUs (AMD EPYC, Intel Xeon).", "PBEsol single point, with a search for lower electronic states, in the DFT code (168 atoms): 20 s on one H100.", "PBEsol single point, with a search for lower electronic states, in the DFT code, 3 runs (168 atoms): 178 to 660 s each on 16 vCPUs (AMD EPYC, AMD EPYC 9R45, Intel Xeon).", "RPBE single point, with a search for lower electronic states, in the DFT code (168 atoms): 21 s on one H100.", "RPBE single point, with a search for lower electronic states, in the DFT code, 3 runs (168 atoms): 336 to 449 s each on 16 vCPUs (AMD EPYC, Intel Xeon 6975P-C)."]}